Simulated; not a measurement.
{"formula": "CaAg2TeS4", "space_group": "Imma", "property": "optical response and colour of a metal", "method": {"name": "r²SCAN", "program": "dft", "known_error": "In our tests on 21 metals, its reflectance near 633 nm missed the measured one by 4 percentage points in the median, but by 19 to 28 in copper, TiN and AuAl₂, and in an earlier test by 38 in VN."}, "notes": ["The spectrum is that of independent particles, without local fields or spin–orbit coupling. The free electrons' damping isn't calculated, but taken as 0.1 eV. The transitions between bands are smeared by 0.1 eV, and their lifetimes, which would smooth peaks and dips, are left out.", "A reflectance is a flat surface's at normal incidence, and the colour is that of its mirror reflection in daylight. They and ε are means over polarisations. The film is free-standing and has that mean ε, and the sunlight is AM1.5G. The sphere is far smaller than the wavelength, and a value for a range is a mean over photon energy. The dip is the lowest clear local minimum from 390 to 750 nm, and its place is only rough.", "r²SCAN puts the filled d bands of Ag too high, so any transitions from them begin too low, in a true metal by some tenths of an eV.", "The remaining notes are on the crystal's structure and ground state.", "r²SCAN puts Cu's and Ag's filled d levels too high, so such a compound's gap is typically 0.6 to 1.1 eV too narrow, and can close."], "caution": "Some of these results are doubtful; see the notes after them.", "structure": {"cell": {"a": 7.668, "b": 7.833, "c": 11.35}, "sites": [["Ag", "4a", 0, 0, 0], ["Ag", "4c", 0.25, 0.25, 0.25], ["Ca", "4b", 0, 0, 0.5], ["Te", "4d", 0.25, 0.25, 0.75], ["S", "8h", 0, 0.0014, 0.2516], ["S", "8i", 0.2432, 0.25, 0.9843]], "relaxed_in": "r²SCAN", "starting_structure": "a calculated one from the Alexandria database"}, "values": {"unscreened_plasma_energy_of_free_electrons_eV": null, "polarisation_of_plasmon_and_onset": "none, as they are those of the mean ε", "lowest_plasmon_eV": null, "interband_onset_eV": null, "reflectance_percent": {"450 nm": 55, "550 nm": 49, "633 nm": 42, "650 nm": 43}, "permittivity_at_633_nm": {"ε1": 11, "ε2": 14}, "dip_in_reflectance": {"wavelength_nm": 630, "reflectance_percent": 42}, "interband_ε2": {"0.5 eV": 5.3, "0.75 eV": 6.6, "1 eV": 9.1, "1.25 eV": 15, "1.5 eV": 16, "2 eV": 14, "3 eV": 13, "5 eV": 4.5}, "colour_CIELAB": {"L*": 75, "a*": -4, "b*": -6, "C*": 7}, "sunlight_absorbed_by_an_opaque_piece_percent": 53, "daylight_through_a_10_nm_film_percent": 23, "width_of_hyperbolic_range_eV": 0.0, "absorption_of_a_small_sphere_in_water_um2_per_um3": {"400 to 700 nm": 12, "700 to 1350 nm": 3.2}, "mean_interband_ε2_from_800_to_2500_nm": 11}, "ground_state": {"method": "r²SCAN", "program": "dft", "energy_above_hull_meV_per_atom": 103, "magnetic_order": "none"}, "notes_on_the_results": {"notes": ["In this method it is a semimetal, whose few free carriers depend on how the Fermi level is smeared. Their plasma energy comes out about 0.6 eV (0.7 along a, 0.6 along b and 0.4 along c), which is too rough to count as a value, and the plasmon gets none either.", "Up to 8 eV, the mean ε₂ of the transitions between bands has local peaks of 18 at 1.7 eV, 22 at 2.4 eV and 8.1 at 6.5 eV. It is already over 1 at 0.3 eV, the lowest energy that is looked at, so no onset is given.", "At 633 nm, by axis, ε is 10 + 18i along a, 12 + 16i along b and 11 + 8.2i along c. Depending on the polarisation, it reflects 47% along a, 45% along b and 35% along c, a contrast of 12 points.", "Between 0.5 and 5 eV, a small sphere of it in water absorbs with its most prominent peak at 4.22 eV, where its cross-section for each volume is 57 μm² per μm³ and ε is −0.27 + 4.3i for the polarisation that absorbs most. The sphere's plasmon needs ε₁ near −3.5 and a small ε₂.", "From 2.42 eV to 3.10 eV, ε₁ is negative for one polarisation and positive for another, and that is the widest of several such stretches. But to count as hyperbolic it has to be larger in size than ε₂ in both, and no such range is 0.05 eV wide. Within that stretch it comes nearest at 2.76 eV, where ε is −6.9 + 15i along a, −4.3 + 18i along b and 7.9 + 17i along c."]}, "run_times": {"this_property": ["r²SCAN single point with independent-particle optics (16 atoms, 200 k-points, 100-point k-mesh for the optics, 195 bands, k·p interpolation between the k-points): 51 s on 16 vCPUs (AMD EPYC)."]}}